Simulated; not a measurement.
{"conductor": "Pt2Al3 (space group P-3m1)", "space_group": "P-3m1 (164)", "shape": "a free-standing (10-10) film with both faces ending in Al", "atoms_in_the_bare_cut's_repeat": "Al7Pt4", "nominal_thickness_nm_at_r²SCAN's_lattice": 0.8, "series": ["The (10-10) films of Pt2Al3 (space group P-3m1) with both faces ending in Al", "Conductors' bare films of about 0.7 nm in thickness"], "about": "The ballistic conductance counts the channels that are open along the current, with the atoms at rest. It's the most that this perfect periodic structure could pass, with ideal contacts, and isn't a resistivity: a real line conducts far less once it's longer than a mean free path, and roughness can scatter its surface's states most.", "method": "Plane-wave PAW DFT in VASP, in r²SCAN, PBEsol, RPBE and PBEsol+SOC, at 450 eV, with the datasets Al and Pt, about 15 Å of vacuum and no dipole correction. The structure is r²SCAN's, and in PBEsol and RPBE it's scaled evenly to that method's own bulk volume, without being relaxed again. PBEsol+SOC adds spin–orbit coupling to PBEsol's converged potential, without further self-consistency. The self-consistent run, which gives the work function, has a Gaussian smearing of 0.06 eV, and k-points that span 60 Å or more. In its fixed potential we took the bands and their slopes at 264 k-points in r²SCAN, on a mesh that is 2 times as fine near the Fermi level. Our own script then continued each level linearly across its cell of that mesh, found the chemical potential at 300 K, and averaged the number of open channels over the electrons' energies. The bulk's values are calculated likewise, along the same direction. The nominal thickness is that of a layer that holds the conductor's atoms at the bulk's mean volume for an atom. The excess energy is at 0 K, over as much of the bulk crystal as its atoms make, with the rest as Al metal. That is a lower bound, as the conductor may form a richer compound before it can stand beside that element. 1 fΩ m² is 10⁻¹⁵ Ω m², and one quantum is 77.5 µS.", "structure_found_by": "It's a flat cut through the crystal. It keeps r²SCAN's bulk lattice along its plane, in the shortest repeat. PBEsol relaxed all its atoms, both as cut and from a shaken start with no symmetry. The shaken one ended no lower, to within 5 meV, so r²SCAN then relaxed the other. Longer repeats and other packings weren't searched, so it needn't be the lowest form, and a real film might reconstruct or break up. r²SCAN's relaxation has 0.1 eV of smearing, and k-points that span 40 Å or more. With those it also tried a start with parallel moments and one with mixed signs. No moment of 0.1 μB stayed that lowers the cell by 3 meV, so the final runs start with no spin.", "tests": "Our sums gave free electrons' exact conductance within 1% in one, two and three dimensions, but they can miscount at a node or a small gap, usually upwards, unless the mesh there is very fine. Several metals' bulk conductances are within about 1% of those that a second code, our DFT code, gave by another method, and CoSi's and CuAl2's within 3%. A finer mesh moved most tested bulks' by at most about 1%. In seven films, of Cu, Ru, Mo, NiAl, MoP, CoSi and NbAs, a cutoff of 600 eV, 5 Å more vacuum, denser k-points or a finer mesh for the bands moved r²SCAN's conductance by at most 1.1%, its excess energy by 0.4% and its work function by 0.03 eV (0.7%). ", "lab_check": "The conductance hasn't been checked against measurements. The work functions missed our check, on 24 clean faces of ten elements, in films of 1.5 nm or more, against Derry, Kern and Worth's recommended values (as arXiv:1902.07811 quotes them). On average r²SCAN's were 0.28 eV (5.9%) off, PBEsol's 0.20 eV (4.2%) and RPBE's 0.41 eV (8.7%), mostly too low, where our mark was 5%. Their changes between faces were 38 to 43% off, against a mark of 35%, though about 89% had the right sign.", "results": {"r²SCAN": {"ballistic_conductance_along": {"[1-210]": {"in_quanta_of_2e2_over_h_per_nm_of_width": 2.6, "per_area_of_the_cross_section_per_fOhm_m2": 0.251, "the_bulk's_per_fOhm_m2": 0.484, "over_the_bulk's": 0.518, "quanta_with_the_chemical_potential_shifted_by_eV": {"-0.2": 3.22, "-0.1": 2.95, "+0.1": 2.51, "+0.2": 3.81}, "conductivity_over_the_bulk's_if_all_states_had_one_lifetime": 0.423}, "[0001]": {"in_quanta_of_2e2_over_h_per_nm_of_width": 2.35, "per_area_of_the_cross_section_per_fOhm_m2": 0.227, "the_bulk's_per_fOhm_m2": 0.32, "over_the_bulk's": 0.709, "quanta_with_the_chemical_potential_shifted_by_eV": {"-0.2": 2.47, "-0.1": 2.4, "+0.1": 2.29, "+0.2": 2.61}, "conductivity_over_the_bulk's_if_all_states_had_one_lifetime": 0.596}}, "density_of_states_at_the_chemical_potential_per_eV_and_atom_of_the_conductor": 0.117, "the_bulk's_density_of_states": 0.167, "work_function_eV": 3.87, "excess_energy_eV_per_atom": 0.342, "excess_energy_per_nominal_surface_J_m2": 1.38}, "PBEsol": {"lengths_scaled_by": 0.9989, "ballistic_conductance_along": {"[1-210]": {"in_quanta_of_2e2_over_h_per_nm_of_width": 2.69, "per_area_of_the_cross_section_per_fOhm_m2": 0.261, "the_bulk's_per_fOhm_m2": 0.485, "over_the_bulk's": 0.537, "quanta_with_the_chemical_potential_shifted_by_eV": {"-0.2": 3.29, "-0.1": 3.05, "+0.1": 2.99, "+0.2": 4.71}, "conductivity_over_the_bulk's_if_all_states_had_one_lifetime": 0.432}, "[0001]": {"in_quanta_of_2e2_over_h_per_nm_of_width": 2.36, "per_area_of_the_cross_section_per_fOhm_m2": 0.228, "the_bulk's_per_fOhm_m2": 0.33, "over_the_bulk's": 0.691, "quanta_with_the_chemical_potential_shifted_by_eV": {"-0.2": 2.47, "-0.1": 2.39, "+0.1": 2.4, "+0.2": 2.83}, "conductivity_over_the_bulk's_if_all_states_had_one_lifetime": 0.562}}, "density_of_states_at_the_chemical_potential_per_eV_and_atom_of_the_conductor": 0.133, "the_bulk's_density_of_states": 0.176, "work_function_eV": 3.84, "excess_energy_eV_per_atom": 0.353, "excess_energy_per_nominal_surface_J_m2": 1.43}, "RPBE": {"lengths_scaled_by": 1.0132, "ballistic_conductance_along": {"[1-210]": {"in_quanta_of_2e2_over_h_per_nm_of_width": 2.77, "per_area_of_the_cross_section_per_fOhm_m2": 0.264, "the_bulk's_per_fOhm_m2": 0.474, "over_the_bulk's": 0.558, "quanta_with_the_chemical_potential_shifted_by_eV": {"-0.2": 3.27, "-0.1": 3.04, "+0.1": 3.79, "+0.2": 5.03}, "conductivity_over_the_bulk's_if_all_states_had_one_lifetime": 0.443}, "[0001]": {"in_quanta_of_2e2_over_h_per_nm_of_width": 2.36, "per_area_of_the_cross_section_per_fOhm_m2": 0.225, "the_bulk's_per_fOhm_m2": 0.323, "over_the_bulk's": 0.698, "quanta_with_the_chemical_potential_shifted_by_eV": {"-0.2": 2.48, "-0.1": 2.38, "+0.1": 2.56, "+0.2": 2.88}, "conductivity_over_the_bulk's_if_all_states_had_one_lifetime": 0.571}}, "density_of_states_at_the_chemical_potential_per_eV_and_atom_of_the_conductor": 0.155, "the_bulk's_density_of_states": 0.181, "work_function_eV": 3.76, "excess_energy_eV_per_atom": 0.293, "excess_energy_per_nominal_surface_J_m2": 1.15}, "PBEsol+SOC": {"lengths_scaled_by": 0.9989, "ballistic_conductance_along": {"[1-210]": {"in_quanta_of_2e2_over_h_per_nm_of_width": 2.64, "per_area_of_the_cross_section_per_fOhm_m2": 0.256, "the_bulk's_per_fOhm_m2": 0.478, "over_the_bulk's": 0.535, "quanta_with_the_chemical_potential_shifted_by_eV": {"-0.2": 3.26, "-0.1": 2.99, "+0.1": 2.94, "+0.2": 4.57}, "conductivity_over_the_bulk's_if_all_states_had_one_lifetime": 0.412}, "[0001]": {"in_quanta_of_2e2_over_h_per_nm_of_width": 2.36, "per_area_of_the_cross_section_per_fOhm_m2": 0.229, "the_bulk's_per_fOhm_m2": 0.304, "over_the_bulk's": 0.751, "quanta_with_the_chemical_potential_shifted_by_eV": {"-0.2": 2.49, "-0.1": 2.39, "+0.1": 2.4, "+0.2": 2.74}, "conductivity_over_the_bulk's_if_all_states_had_one_lifetime": 0.626}}, "density_of_states_at_the_chemical_potential_per_eV_and_atom_of_the_conductor": 0.141, "the_bulk's_density_of_states": 0.178}}, "agreement_on_the_conductance_per_area": {"[1-210]": {"range_across_methods_as_percent_of_their_mean": 5, "it_is": "below the bulk's in every method"}, "[0001]": {"range_across_methods_as_percent_of_their_mean": 1, "it_is": "below the bulk's in every method"}}, "inside_the_film": {"about": "In r²SCAN. The shares of the conductance along [1-210] weigh each state by its projections on the atoms' spheres, which favour d orbitals.", "layers": 7, "spacings_of_the_top_layers_in_the_bulk_and_here_A": [[1.215, 1.204], [1.215, 1.201], [1.215, 1.195]], "percent_of_the_conductance_by_layer_from_the_top": [["Al", 5.7], ["AlPt", 21.5], ["AlPt", 21.7], ["Al", 2.2], ["AlPt", 21.7], ["AlPt", 21.5], ["Al", 5.7]]}, "structure_in_r²SCAN": {"repeat_A": [[4.2083, 0.0, 0.0], [0.0, 5.1892, 0.0]], "currents'_directions": {"[1-210]": [1.0, 0.0, 0.0], "[0001]": [0.0, 1.0, 0.0]}, "atoms_A": [["Al", 0.0, 0.482, 7.55], ["Pt", 2.104, 0.802, 8.666], ["Al", 2.104, 3.296, 8.842], ["Pt", 0.0, 4.296, 9.889], ["Al", 0.0, 1.794, 10.02], ["Al", 2.104, 0.0, 11.15], ["Pt", 0.0, 0.893, 12.411], ["Al", 0.0, 3.395, 12.28], ["Pt", 2.104, 4.387, 13.634], ["Al", 2.104, 1.894, 13.458], ["Al", 0.0, -0.482, 14.75]]}, "run_times": ["r²SCAN relaxation of a bulk crystal, in VASP, 4 runs (1 to 5 atoms): 12 to 203 s each on 16 vCPUs (AMD EPYC, Intel Xeon).", "r²SCAN bands of a bulk crystal, in VASP (5 atoms): 246 s on 32 vCPUs (AMD EPYC).", "PBEsol relaxation of a bulk crystal, in VASP, 4 runs (1 to 5 atoms): 6 to 69 s each on 16 vCPUs (AMD EPYC).", "PBEsol bands of a bulk crystal, in VASP (5 atoms): 150 s on 32 vCPUs (Intel Xeon).", "RPBE relaxation of a bulk crystal, in VASP, 4 runs (1 to 5 atoms): 6 to 86 s each on 16 vCPUs (AMD EPYC).", "RPBE bands of a bulk crystal, in VASP (5 atoms): 104 s on 32 vCPUs (AMD EPYC).", "PBEsol bands with spin–orbit coupling of a bulk crystal, in VASP (5 atoms): 819 s on 32 vCPUs (AMD EPYC).", "PBEsol relaxation of a film, in VASP, 2 runs (11 atoms): 207 to 329 s each on 16 vCPUs (AMD EPYC, Intel Xeon).", "r²SCAN relaxation of a film, in VASP (11 atoms): 274 s on 16 vCPUs (Intel Xeon).", "r²SCAN single point of a film, in VASP, 2 runs (11 atoms): 463 to 609 s each on 16 vCPUs (AMD EPYC, Intel Xeon).", "r²SCAN bands of a film, in VASP (11 atoms): 1,579 s on 16 vCPUs (AMD EPYC).", "r²SCAN single point of a bulk crystal, in VASP, 2 runs (1 to 5 atoms): 20 to 720 s each on 16 vCPUs (AMD EPYC).", "PBEsol bands of a film, in VASP (11 atoms): 1,064 s on 16 vCPUs (AMD EPYC).", "PBEsol single point of a bulk crystal, in VASP, 2 runs (1 to 5 atoms): 5 to 121 s each on 16 vCPUs (AMD EPYC).", "RPBE bands of a film, in VASP (11 atoms): 808 s on 16 vCPUs (AMD EPYC).", "RPBE single point of a bulk crystal, in VASP, 2 runs (1 to 5 atoms): 37 to 217 s each on 16 vCPUs (AMD EPYC).", "PBEsol bands with spin–orbit coupling of a film, in VASP (11 atoms): 3,762 s on 16 vCPUs (Intel Xeon)."]}